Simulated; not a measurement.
{"formula": "WMn2Pt9", "space_group": "P4/mmm", "property": "Bader charges", "method": {"name": "r²SCAN, with Bader's analysis of the density", "program": "our DFT code", "known_error": "In our tests on over 100 crystals, our DFT code's and VASP's mean charges of an element differed by 0.01 e in the median, and by about 0.3 e at most, in perchlorates, where our DFT code's match a calculation with all the electrons."}, "notes": ["A Bader charge is not an oxidation state: in a salt it's usually smaller, and in an alloy it also counts how the atoms share the space.", "Our own script averages the atoms' charges, and gives any maximum of the density on a bond between two like atoms of a non-metal or metalloid to those atoms.", "Electrons between the atoms, as in an electride, count as an atom's unless the density has a maximum there.", "The values leave out spin–orbit coupling.", "The remaining notes are on the crystal's structure and ground state.", "r²SCAN can give a metal moments that are too large, or that the real one lacks, and can choose the wrong order."], "caution": "The crystal's structure or ground state is in some doubt; see the notes after the results.", "values": {"mean_charges_e": {"W": 1.45, "Mn": 1.11, "Pt": -0.41}, "mean_basin_volumes_Å3": {"W": 12.4, "Mn": 9.8, "Pt": 16.6}}, "structure": {"cell": {"a": 3.925, "c": 11.781}, "sites": [["W", "1a", 0, 0, 0], ["Mn", "2g", 0, 0, 0.3384], ["Pt", "1c", 0.5, 0.5, 0], ["Pt", "2e", 0, 0.5, 0.5], ["Pt", "2h", 0.5, 0.5, 0.332], ["Pt", "4i", 0, 0.5, 0.1628]], "relaxed_in": "r²SCAN", "starting_structure": "a calculated one from the Alexandria database"}, "ground_state": {"method": "r²SCAN", "program": "our DFT code", "energy_above_hull_meV_per_atom": 6, "magnetic_order": "antiferromagnetic", "kind_of_order_is_decided_in_this_method": false}, "notes_on_the_results": {"notes": ["The remaining notes are on the crystal's structure and ground state.", "The magnetic order is undecided, since the lowest states are too close to rank with confidence."]}, "run_times": {"this_property": ["Our DFT code, r²SCAN single point with Bader charges (24 atoms, 324 k-points, spin-polarised): 52 s on 16 vCPUs (AMD EPYC)."]}}